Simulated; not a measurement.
{"formula": "CoAuS2", "space_group": "R-3m", "property": "surface energy and band edges", "of": {"face": "(1 1 -2 0)", "termination": "CoAuS2, with CoAuS2 at 1.68 Å beneath it as cut"}, "method": {"name": "r²SCAN on a slab, with HSE06 for the band edges that are marked so", "program": "dft", "known_error": "In our tests on ten faces, ionisation energies were on average 0.4 eV off in HSE06 and 0.8 in r²SCAN, and up to 1.1 and 1.7 too low (MgO), and seven faces' affinities 0.3 and 0.4 eV off on average, and up to 0.9 and 1.2; the surface energy is untested."}, "notes": ["The slab has no spin, so any moment that Co would take up at the face is left out.", "The band edges are the crystal's own, and leave out the face's states in the gap.", "The cut breaks 10.0 Co–S (2.25 Å) bonds per nm², for the two new faces together.", "The slab is bare and stoichiometric. A learned potential (PET-OMat) chose its cut and starting positions, from which r²SCAN relaxed it, with its middle held. A reconstruction may have been missed.", "The remaining notes are on the crystal's structure and ground state.", "With spin–orbit coupling a gap in r²SCAN is usually too narrow, so it needn't be nearer the real one than the gap without."], "caution": "Some of these results are doubtful; see the notes after them.", "values": {"surface_energy_J_per_m2": 0.88, "ionisation_energy_eV": 5.68, "electron_affinity_eV": 5.11, "ionisation_energy_hse06_eV": 5.91, "electron_affinity_hse06_eV": 4.62, "gap_at_face_eV": 0.35, "empty_surface_states_below_conduction_bottom_eV": 0.22, "tensile_surface_stress_averaged_over_directions_N_per_m": 0.5, "outer_atoms_move_out_from_slab_middle_A": {"S": 0.01, "Co": -0.24, "Au": -0.35}}, "structure": {"cell": {"a": 3.358, "c": 20.705}, "sites": [["Co", "3a", 0, 0, 0], ["Au", "3b", 0, 0, 0.5], ["S", "6c", 0, 0, 0.3883]], "relaxed_in": "r²SCAN", "starting_structure": "a calculated one from the Open Quantum Materials Database", "slab": {"atoms": 40, "thickness_A": 16.8, "surface_cell": {"a": 5.82, "b": 7.17, "gamma": 74.3}}}, "ground_state": {"method": "r²SCAN", "program": "dft", "energy_above_hull_meV_per_atom": 0, "magnetic_order": "none"}, "notes_on_the_results": {"notes": ["The band edges in HSE06 rest on its gap for the crystal, of 1.29 eV. If this gap lies between the filled and the empty d levels of Co, HSE06 may overstate it, since in pyrite it sets such levels over 1 eV farther apart than GW does (Zhang and Jiang, 2021, Front. Chem. 9, 747972).", "The values leave out spin–orbit coupling, which takes the crystal's gap from 0.57 to 0.47 eV, and can move both band edges.", "The remaining notes are on the crystal's structure and ground state.", "At its size, the gap in r²SCAN is typically 20 to 40% too narrow, by our tests, and can be under half the real one."]}, "run_times": {"this_property": ["The learned potential PET-OMat, first guess at the structure, which DFT may not use (4 atoms): 6 s on 4 vCPUs (AMD EPYC).", "The learned potential PET-OMat, screening and relaxations of candidate slabs, 3 runs (at most 128 atoms): from 26 s (1 face) to 3.0 min (12 faces) on 16 vCPUs (AMD EPYC), summing to 4.4 min.", "r²SCAN relaxation in a fixed cell, 6 runs (cell with vacuum): from 24 s (28 atoms, 16 k-points, 4 steps) to 1.7 min (80 atoms, 14 k-points, 4 steps) on 16 vCPUs (Intel Xeon), summing to 5.2 min.", "r²SCAN single point, 9 runs (cell with vacuum): from 7 s (28 atoms, 20 k-points) to 4.4 min (40 atoms, 119 k-points) on 16 vCPUs, summing to 10 min.", "r²SCAN single point, 7 runs: from 19 s (4 atoms, 468 k-points) to 2.1 min (4 atoms, 3,332 k-points) on 4 vCPUs (Intel Xeon), summing to 5.2 min.", "r²SCAN single point with band energies, 3 runs (cell with vacuum): from 18 s (32 atoms, 36 k-points, bands at 28 k-points) to 4.0 min (80 atoms, 18 k-points, bands at 23 k-points) on 16 vCPUs, summing to 5.2 min.", "r²SCAN single point with band energies, 2 runs (4 atoms, bands at 1 k-point): 5 s (256 k-points) and 6 s (432 k-points) on 4 vCPUs (Intel Xeon).", "HSE06 single point with band energies (4 atoms, 256 k-points, bands at 3 k-points): 20 s on 16 vCPUs (AMD EPYC).", "HSE06 single point, 3 runs (cell with vacuum): from 25 s (24 atoms, 15 k-points) to 72 s (56 atoms, 5 k-points) on 16 vCPUs, summing to 2.7 min.", "Together these used 7.8 vCPU-hours.", "These runs were for 4 cuts of its faces together."]}}